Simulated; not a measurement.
{"formula": "VPd5As", "space_group": "P4/mmm", "property": "relaxed structure and formation energy", "method": {"name": "r²SCAN", "program": "dft", "known_error": "On magnetic metals in our tests, it missed measured formation enthalpies by 0.08 eV per atom and volumes by 2% on average. Its competing phases and elements may have used any of our builds. Put on one zero, their energies agreed within 0.13 meV per atom in nine of ten, but about one magnetic run in fifty ended in another state."}, "notes": ["A learned potential took the relaxation's first steps, and DFT finished it. No distortion of lower symmetry was looked for, except any that an order of spins or orbitals brings, so the crystal may be unstable against one.", "The hull is built from a list of measured and predicted phases of these elements, in the same method. Most of those were relaxed by a learned potential and then loosely by DFT, which in a few left the potential's cell as it was.", "In our tests the cohesive energies of 22 transition metals missed by 0.4 eV per atom on average, and a compound carries its elements' errors in proportion.", "The states at the Fermi level are averaged over about 0.1 eV.", "A label such as Pd1 counts that element's sites, in the structure's order.", "The formation energy is relative to bcc V, fcc Pd (ferromagnetic in r²SCAN, unlike the real metal; the moments lower that metal by about 10 meV per Pd atom) and black As (not its usual form).", "Our list of phases has no other structure of this formula, so none was compared.", "r²SCAN can give a metal moments that are too large, or that the real one lacks, and can choose the wrong order."], "structure": {"cell": {"a": 3.947, "c": 6.966}, "sites": [["V", "1a", 0, 0, 0], ["Pd", "1c", 0.5, 0.5, 0], ["Pd", "4i", 0, 0.5, 0.2791], ["As", "1d", 0.5, 0.5, 0.5]], "relaxed_in": "r²SCAN", "before_relaxation": {"source": "a calculated one from the Open Quantum Materials Database", "space_group": "P4/mmm", "cell": {"a": 3.967, "c": 6.985}, "sites": [["V", "1a", 0, 0, 0], ["Pd", "1c", 0.5, 0.5, 0], ["Pd", "4i", 0, 0.5, 0.2767], ["As", "1d", 0.5, 0.5, 0.5]]}}, "values": {"formation_energy_eV_per_atom": -0.363, "energy_above_hull_meV_per_atom": 0, "cohesive_energy_eV_per_atom": 4.37, "band_gap_eV": 0.0, "states_at_fermi_level_per_eV_per_atom": 0.43, "unenhanced_sommerfeld_coefficient_mJ_per_K2_per_mol_of_atoms": 1.0, "density_g_per_cm3": 10.07, "volume_Å3_per_atom": 15.51, "magnetic_order": "ferromagnetic", "kind_of_order_is_decided_in_this_method": true, "net_moment_μB_per_formula_unit": 2.15, "dimensions_of_bonding": 3, "is_polar": false, "nearest_neighbours_Å": {"Pd–As": 2.5, "Pd–Pd": 2.77, "V–Pd": 2.77}, "neighbours": {"V": "12 Pd (8 at 2.77 and 4 at 2.79 Å) [cuboctahedron]", "Pd1": "8 Pd at 2.77 Å and 4 V at 2.79 Å [cuboctahedron]", "Pd2": "2 As at 2.50 Å (104° apart), 2 V at 2.77 Å and 7 Pd (2 at 2.77, 4 at 2.79 and 1 at 3.08 Å)", "As": "8 Pd at 2.50 Å [AsPd₈ cube]"}, "shortest_distances_of_other_pairs_Å": {"V–V": 3.95}, "lowest_mixture_of_other_formulas": [{"formula": "Pd3As", "space_group": "I-4", "share_of_atoms": 0.571, "formation_energy_eV_per_atom": -0.368, "structure_is_from": "the Materials Project"}, {"formula": "VPd2", "space_group": "Immm", "share_of_atoms": 0.429, "formation_energy_eV_per_atom": -0.314, "structure_is_from": "the Materials Project"}], "energy_above_that_mixture_meV_per_atom": -18}, "run_times": {"relaxation_and_ground_state": ["The learned potential PET-OMat, first guess at the structure, which DFT may not use (7 atoms): 9 s on 4 vCPUs (AMD EPYC).", "r²SCAN single point, 12 runs: from 8 s (7 atoms, 294 k-points, light settings) to 36 s (14 atoms, 150 k-points, spin-polarised, light settings) on 4 vCPUs (AMD EPYC), summing to 4.1 min.", "r²SCAN single point, 4 runs (spin-polarised): from 13 s (14 atoms, 192 k-points, light settings) to 50 s (28 atoms, 200 k-points) on 16 vCPUs (AMD EPYC), summing to 1.7 min.", "r²SCAN relaxation, 2 runs (spin-polarised): 13 s (7 atoms, 384 k-points, 5 steps) and 82 s (28 atoms, 200 k-points, 4 steps) on 16 vCPUs (AMD EPYC).", "r²SCAN single point with band energies (7 atoms, 800 k-points, bands at 205 k-points, spin-polarised): 14 s on 16 vCPUs (AMD EPYC).", "Together these used 74 vCPU-minutes."]}}